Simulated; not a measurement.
{"formula": "Ba3La3YSe8", "space_group": "R-3m", "property": "orbital make-up of the electronic states", "method": {"name": "r²SCAN+rVV10, with Löwdin's projections of the states", "program": "our DFT code", "known_error": "In our tests on 61 crystals, our DFT code and VASP agreed within 0.05 eV on a centre and 1 point on a share nine times in ten, but another choice of orbitals often changes a share by 10 to 60% of itself, and typically moves a centre by 0.1 eV, or by 0.3 for an early metal's d and 0.7 for a metal's p."}, "notes": ["Our DFT code projects the states on free atoms' orbitals, made orthogonal by Löwdin's method, and our own script averages over energy, so counts and shares are approximate.", "A shell's centre is the mean energy of the middle 80% of its filled states, over all its element's atoms, and its marks are the means around their 10% and 90% points. Its count includes its share of the bonds, so a formally empty shell has one too.", "Energies are from the Fermi level, and states are counted down to −12 eV, or −17 for Ba 5p, La 5d, Y 4d and Se 4p. A shell may have gaps between its marks, so its centre is a mean and needn't be a level. Weight in a distant band can pull a mark far out, and the centre too.", "Densities of states are of both spins, and are converged to about 5%, except beside narrow peaks and in dips. Those at the Fermi level are averaged over about 0.1 eV, so beside a steep edge they take in its tail.", "The rest of the states lies in shells that aren't named, such as most elements' outer s, or in no orbital, as between the atoms. Most metals' empty p shells aren't projected on, so their neighbours' counts and shares take in part of that weight.", "The empty d shell of Ba is projected on for the shares, and not for the counts.", "The d shells of Ba, La and Y are wide enough to take in part of the neighbours' states, so their weight in the filled states and at the Fermi level can be too high.", "The f shell of La is empty in the free atom, so its count is mixed in from other states, and its weight in the filled states and at the Fermi level depends much on the projection.", "These states are calculated without spin–orbit coupling, which would split Ba 5p and Se 4p."], "structure": {"cell": {"a": 8.695, "c": 22.524}, "sites": [["Ba", "9d", 0.5, 0, 0.5], ["La", "9e", 0.5, 0, 0], ["Y", "3a", 0, 0, 0], ["Se", "6c", 0, 0, 0.257], ["Se", "18h", 0.1604, 0.8396, 0.0724]], "relaxed_in": "r²SCAN+rVV10", "starting_structure": "a calculated one from the Alexandria database"}, "values": {"filled_shells": {"Ba 5p": {"electrons_per_atom": 6.0, "centre_eV": -14.35, "lower_mark_eV": -15.0, "upper_mark_eV": -13.3}, "La 5d": {"electrons_per_atom": 1.9, "centre_eV": null, "lower_mark_eV": null, "upper_mark_eV": -0.3}, "La 4f": {"electrons_per_atom": 0.2, "centre_eV": -3.2, "lower_mark_eV": -4.2, "upper_mark_eV": -1.0}, "Y 4d": {"electrons_per_atom": 1.8, "centre_eV": null, "lower_mark_eV": null, "upper_mark_eV": -2.4}, "Se 4p": {"electrons_per_atom": 4.9, "centre_eV": -3.84, "lower_mark_eV": -4.8, "upper_mark_eV": -3.0}}, "states_at_the_fermi_level_per_eV_per_atom": 0.33, "mean_states_per_eV_per_atom_in_ranges_from_the_fermi_level": {"−1.5 to 0 eV": 0.089, "−0.3 to 0 eV": 0.29, "0 to 0.3 eV": 0.35, "0 to 1.5 eV": 1.6}, "shares_at_the_fermi_level_percent": {"La 5d": 48, "Ba 5d": 30, "La 4f": 6, "Se 4p": 6, "Y 4d": 5, "the rest": 5}, "states_at_the_fermi_level_per_eV_per_atom_of_its_element": {"Ba 5d": 0.5, "La 5d": 0.78, "La 4f": 0.099, "Y 4d": 0.26, "Se 4p": 0.037}}, "ground_state": {"method": "r²SCAN+rVV10", "program": "our DFT code", "energy_above_hull_meV_per_atom": 48, "magnetic_order": "none"}, "notes_on_the_results": {"notes": ["Part of La 5d lies far down, among the s bands, which pull its lower mark down to −11.1 eV, and can pull its centre too, which comes out at −4.05 eV, so neither is given as a value.", "Part of Y 4d lies far down, among the s bands, which pull its lower mark down to −11.7 eV, and can pull its centre too, which comes out at −4.42 eV, so neither is given as a value.", "Within 1.5 eV of the Fermi level the density of states, per eV and atom and averaged over about 0.1 eV, is highest (6.36) at +1.45 eV. Unaveraged, it is under 0.002, as in a gap or a very light band, from about −2.64 to −0.74 eV.", "The remaining notes are on the crystal's structure and ground state.", "The ground state's Fermi level lies about 0.8 eV above a gap of about 1.9 eV, with 2 electrons between them for every 15 atoms."]}, "run_times": {"this_property": ["Our DFT code, r²SCAN+rVV10 single point with density of states, 2 runs (15 atoms, 5×5×5 k-mesh, 9×9×9 k-mesh for the density of states): 49 to 58 s each on 16 vCPUs (AMD EPYC).", "Of these, the runs added for the analysis of the shells (methods run: r²SCAN+rVV10) used 15 vCPU-minutes.", "Of these, the runs added for the analysis of the Fermi level (methods run: r²SCAN+rVV10) used 13 vCPU-minutes.", "A calculation may also rest on runs that weren't added for it."]}}